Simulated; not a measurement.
{"formula": "C8H16CoO12", "space_group": "P-1", "property": "altermagnetism and spin splitting", "method": {"name": "r²SCAN+U+rVV10 (U = 2.3 eV on Co)", "program": "dft", "known_error": "Its classing of a given order agreed with a second analysis for all 137 antiferromagnets in our tests, so it is as sure as the calculated order and structure."}, "notes": ["These values belong to the calculated collinear order, which may well not be the real one, and another order would have others.", "In the calculated order, spins are opposed in all of the Co–Co pairs at 5.03 Å and in none at 6.62 Å. The real crystal's pattern can be another.", "The remaining notes are on the crystal's structure and ground state.", "In our tests on oxides, the gap in r²SCAN with a U missed measured ones by 0.5 eV on average, and was about as often too wide as too narrow.", "r²SCAN+U+rVV10 can choose the wrong magnetic order, or give one to a crystal that really has none."], "caution": "The crystal's structure or ground state is in some doubt; see the notes after the results.", "structure": {"cell": {"a": 6.619, "b": 8.53, "c": 12.213, "alpha": 87.95, "beta": 85.75, "gamma": 71.15}, "sites": [["Co", "2i", 0.0309, 0.4971, 0.2042], ["H", "2i", 0.1199, 0.7322, 0.8885], ["H", "2i", 0.1235, 0.2019, 0.1446], ["H", "2i", 0.1013, 0.3125, 0.9742], ["H", "2i", 0.1305, 0.2136, 0.8625], ["H", "2i", 0.1702, 0.6954, 0.4907], ["H", "2i", 0.1708, 0.9125, 0.7365], ["H", "2i", 0.2533, 0.6119, 0.6915], ["H", "2i", 0.2737, 0.4446, 0.6356], ["H", "2i", 0.2612, 0.3742, 0.4302], ["H", "2i", 0.4235, 0.8529, 0.8648], ["H", "2i", 0.3345, 0.6055, 0.1228], ["H", "2i", 0.3646, 0.8847, 0.162], ["H", "2i", 0.3685, 0.7966, 0.9835], ["H", "2i", 0.4255, 0.4113, 0.1074], ["H", "2i", 0.4307, 0.2555, 0.8826], ["H", "2i", 0.5002, 0.8398, 0.3355], ["C", "2i", 0.002, 0.0847, 0.5951], ["C", "2i", 0.0086, 0.1756, 0.695], ["C", "2i", 0.0955, 0.8284, 0.4956], ["C", "2i", 0.0976, 0.9114, 0.5907], ["C", "2i", 0.3116, 0.1669, 0.305], ["C", "2i", 0.4092, 0.0822, 0.405], ["C", "2i", 0.4086, 0.1727, 0.4996], ["C", "2i", 0.5013, 0.9104, 0.4073], ["O", "2i", 0.0138, 0.2952, 0.1094], ["O", "2i", 0.0625, 0.6693, 0.308], ["O", "2i", 0.0889, 0.09, 0.7789], ["O", "2i", 0.1575, 0.3095, 0.897], ["O", "2i", 0.2183, 0.3229, 0.3107], ["O", "2i", 0.1948, 0.8255, 0.678], ["O", "2i", 0.2536, 0.4984, 0.7067], ["O", "2i", 0.295, 0.5078, 0.1059], ["O", "2i", 0.3232, 0.0867, 0.2181], ["O", "2i", 0.3234, 0.3399, 0.5027], ["O", "2i", 0.3629, 0.7762, 0.9045], ["O", "2i", 0.4117, 0.7845, 0.1178]], "relaxed_in": "r²SCAN+U+rVV10 (U = 2.3 eV on Co)", "starting_structure": "a measured one from the Crystallography Open Database"}, "values": {"is_altermagnet": false, "largest_spin_moment_within_a_sphere_μB": 2.63}, "ground_state": {"method": "r²SCAN+U+rVV10", "program": "dft", "energy_above_hull_meV_per_atom": 83, "magnetic_order": "antiferromagnetic", "kind_of_order_is_decided_in_this_method": false}, "notes_on_the_results": {"notes": ["It isn't an altermagnet, since an inversion takes one spin's atoms to the other's, which makes the two spins' bands the same at every k-point. None of the orders that were searched is one.", "The remaining notes are on the crystal's structure and ground state.", "Its volume ends 7% smaller than in the measured structure from which it began. The calculation leaves out thermal and zero-point expansion.", "The magnetic order is undecided, since the lowest states are too close to rank with confidence."]}}